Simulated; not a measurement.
{"step": "cyclo[CH2CH2CH2CH2CHCH]* → cyclo[CH2CH2CH2CHCHCH]* + H*", "face": "Mo(111)", "about": "Part of a network of reactions for the thermal atomic layer deposition of Mo on itself. The slab was cut from the crystal at rev-vdW-DF2's lattice (a = 3.149 Å), and is 9.7 Å thick, with its lowest 50% of atoms held. In rev-vdW-DF2 its surface energy is 8% above that of the lowest face that was tried, (110). In rev-vdW-DF2's tests of this slab with Cl, CO and an adatom, a finer k-mesh than the energies' moved an energy of adsorption by up to 0.03 eV (1.5%), a wider cell (where the site was the same) by 0.010 eV (0.6%), and more held layers by 0.06 eV (3.7%), where the percentages are of those energies' mean size.", "method": "Plane-wave PAW DFT in our DFT code. rev-vdW-DF2 made the structures and vibrations, from starts that learned potentials proposed, and r²SCAN+rVV10, optB88-vdW and RPBE are single points on those structures. optB88-vdW is close kin to rev-vdW-DF2, so their agreement shows little, and RPBE has no dispersion, so it binds large fragments too weakly. A star marks what is adsorbed. Each fragment is alone in its cell on a clean face, where a film that grows is crowded and rough. Energies are electronic, with no zero-point energy unless they say so. The slab is Mo84, with its lowest 42 atoms held, in a cell of 1.20 nm² by 27.5 Å, with a dipole correction. Its k-mesh is 2×2 shifted for structures and 3×3 shifted for energies, which are extrapolated from a Gaussian smearing of 0.2 eV. Each energy had a search for lower electronic states. rev-vdW-DF2's also tested for a magnet, and the other methods have spin only where it found one. Wavenumbers are with the slab held still, so by the reduced mass the stretch of a bond to one of its atoms is too low, by up to about half where that atom is much the lighter. Reactants and products are each at their lowest found, and apart, from runs that aren't among those timed here. Free molecules and solids were relaxed in rev-vdW-DF2 too, in cells and meshes of their own, and each method has one cutoff for them and the slab. Atoms count as bonded within 1.22 times the sum of their covalent radii plus 0.1 Å, and hollows of different stacking aren't told apart.", "search": "The learned potential PET-MAD began 18 scans and 40 guesses with the bonds half made, and refined the lowest, which it also tried at 24 other places. Another learned potential climbed from 32 copies of the lowest tops. DFT tried 3 of the lowest paths, and a lower one may exist. Moves between sites and conformers are taken to be faster than the step. One calculator jumped between all these structures, which is the likely cause of any warning on its trajectory's energy.", "known_errors": ["Against 15 barriers of small molecules on Ru, Rh, Ir and NiAl, derived from measurements (three are those of functionals that match molecular beams, one of them RPBE), the mean absolute error was 0.41 eV (46% of the mean size) in rev-vdW-DF2, 0.50 (55%) in r²SCAN+rVV10, 0.35 (39%) in optB88-vdW and 0.16 (18%) in RPBE. On average rev-vdW-DF2 put the 7 from the gas 0.56 eV (77%) too low, the 5 splittings on the surface 0.29 eV (31%) too low and the 3 recombinations 0.28 eV (22%) too high. In rev-vdW-DF2, 29 differences between them of over 0.2 eV (0.87 on average) were 58% off, and 86% had the right sign. So rev-vdW-DF2 missed our pass mark (0.2 eV and 25%, with differences under 50% off and 85% right in sign). RPBE met it. Trends between faces are barely tested. No measured case had a halogen, a precursor or a large ligand, or was on Mo or a silicide.", "A random 162 steps were searched again on PET-MAD alone, about three times as hard and from another seed. In rev-vdW-DF2 its top was over 0.1 eV lower (about 14% of a typical barrier) in 24, and that much higher in 11. Only 10 of the lower ones were converged saddles that lead to the products, and those were at most 0.5 eV lower.", "As a test of the program alone, VASP made r²SCAN+rVV10 single points on the same structures for 1099 steps of smaller fragments without spin. Its barriers differed from our DFT code's by a mean 0.004 eV (0.6% of their mean size), and by at most 0.03."], "outcome": "The top is a saddle that was converged on DFT's forces, with a negative curvature along its mode. DFT relaxations from its two sides gave the structures before and after it. Those could stop at 0.05 eV/Å, so either may be a shelf and no true minimum.", "top_above_the_reactants_eV": {"rev-vdW-DF2": 0.28, "r²SCAN+rVV10": 0.3, "optB88-vdW": 0.31, "RPBE": 0.22, "range": "0.09 eV, 32% of their mean size (0.03 eV without RPBE)"}, "top_above_the_free_molecule_eV": {"rev-vdW-DF2": -1.32, "r²SCAN+rVV10": -1.62, "optB88-vdW": -1.21, "RPBE": 0.12, "range": "1.74 eV, 163% of their mean size (0.41 eV without RPBE)", "signs": "differ, but only by RPBE's"}, "reaction_energy_eV": {"rev-vdW-DF2": -0.26, "r²SCAN+rVV10": -0.3, "optB88-vdW": -0.29, "RPBE": -0.32, "range": "0.06 eV, 21% of their mean size (0.04 eV without RPBE)", "signs": "agree"}, "rates": {"about": "By transition-state theory, at kT/h over the highest in free energy of the top and the two sides, with no tunnelling, diffusion or count of equivalent paths. Where two fragments meet, a constant is per site, and is to be multiplied by both coverages. The adsorbate's atoms vibrate harmonically on a rigid slab, with imaginary modes and those under 50 cm⁻¹ raised to that, which understates the entropy of what is loosely bound.", "°C": [200, 300, 400], "forward": {"rev-vdW-DF2_zero_point_change_to_the_top_eV": -0.12, "rev-vdW-DF2_prefactor_over_the_top_at_300_°C_per_s": "8.6e+12", "log10_rate_constant_per_s": {"rev-vdW-DF2": [11.1, 11.5, 11.8], "r²SCAN+rVV10": [10.9, 11.4, 11.7], "optB88-vdW": [10.8, 11.3, 11.6], "RPBE": [11.8, 12.0, 12.2], "range": [1.0, 0.7, 0.6], "range_without_RPBE": [0.3, 0.2, 0.2]}}, "backward": {"rev-vdW-DF2_zero_point_change_to_the_top_eV": 0.03, "rev-vdW-DF2_prefactor_over_the_top_at_300_°C_per_s": "3.7e+12", "log10_rate_constant_per_s": {"rev-vdW-DF2": [6.4, 7.5, 8.3], "r²SCAN+rVV10": [5.8, 7.0, 7.9], "optB88-vdW": [5.9, 7.1, 7.9], "RPBE": [6.5, 7.5, 8.3], "range": [0.7, 0.5, 0.4], "range_without_RPBE": [0.6, 0.5, 0.4]}}, "from_the_gas": {"about": "Of an ideal gas that is trapped at every collision, and then either leaves or takes this step, on 15 sites a nm².", "collisions_per_site_and_s_at_10_Pa": [8900.0, 8100.0, 7500.0], "log10_chance_per_collision": {"rev-vdW-DF2": [0.0, 0.0, 0.0], "r²SCAN+rVV10": [0.0, 0.0, 0.0], "optB88-vdW": [0.0, 0.0, 0.0], "RPBE": [-4.8, -4.8, -4.7], "range": [4.8, 4.8, 4.7], "range_without_RPBE": [0.0, 0.0, 0.0]}}}, "in_rev-vdW-DF2": {"apart": {"cyclo[CH2CH2CH2CH2CHCH]*": "C to 2 Mo (×2); H to 1 Mo (×4)", "cyclo[CH2CH2CH2CHCHCH]*": "C to 2 Mo (×2); C to 1 Mo (×2); H to 1 Mo", "H*": "H to 2 Mo"}, "along_the_path": {"before": {"eV_against_the_top_on_the_structures_mesh": -0.15, "parting_C5–H6_Å": 1.17, "bonded": "C to 2 Mo (×2); C to 1 Mo (×2); H to 1 Mo (×2)"}, "top": {"eV_against_the_top_on_the_structures_mesh": 0.0, "parting_C5–H6_Å": 1.49, "bonded": "C to 2 Mo (×2); C to 1 Mo (×2); H to 1 Mo (×2)"}, "after": {"eV_against_the_top_on_the_structures_mesh": -0.56, "parting_C5–H6_Å": 2.67, "bonded": "C to 2 Mo (×2); C to 1 Mo (×2); H to 2 Mo; H to 1 Mo"}}, "at_the_top": {"bonds_to_the_slab_Å": {"C1–Mo(s)": [2.35, 2.41], "C3–Mo(s)": [2.34, 2.5], "C5–Mo(s)": [2.33], "H6–Mo(s)": [1.83], "C14–Mo(s)": [2.46], "H16–Mo(s)": [2.01]}, "own_bonds_Å": {"C1–C3": 1.5, "C3–C5": 1.47, "C5–C8": 1.52, "C8–C11": 1.52, "C1–C14": 1.54, "C11–C14": 1.53, "C14–H16": 1.17}, "bader_charge_e": -0.87, "bader_charges_e": {"C1": -0.31, "C3": -0.27, "C5": -0.13, "C8": 0.05, "C11": 0.06, "C14": -0.05}, "work_function_eV": {"clean": 4.27, "with_it": 3.56}, "d_band_centre_of_the_bonded_atoms_when_clean_eV": -0.13, "largest_move_of_a_slab_atom_Å": 0.15, "wavenumbers_cm-1": "838i 71 99 165 196 216 262 335 359 446 478 493 648 700 754 809 828 841 875 903 960 1002 1025 1039 1078 1124 1137 1176 1252 1272 1291 1303 1310 1321 1332 1389 1428 1519 1639 2236 2736 2926 2949 2963 2967 2972 2980 3001", "structure_Å": "C1 0.00 0.00 1.70; H2 -0.93 0.49 2.03; C3 -0.12 -1.50 1.75; H4 -1.10 -1.84 2.11; C5 0.99 -2.34 2.22; H6 1.79 -3.11 1.22; H7 0.65 -3.16 2.87; C8 2.23 -1.63 2.75; H9 2.80 -2.31 3.40; H10 2.90 -1.36 1.90; C11 1.85 -0.33 3.46; H12 2.75 0.15 3.88; H13 1.15 -0.53 4.28; C14 1.19 0.61 2.44; H15 0.89 1.56 2.92; H16 2.11 0.88 1.78; Mo(s) -0.46 -0.66 -0.58; Mo(s) 1.10 1.32 0.09; Mo(s) 0.33 -3.11 0.12"}}, "notes": ["No barrier was sought between the gas and its adsorbed state."], "run_times": ["a search for a fragment's poses with the learned potential PET-MAD (100 atoms): 785 s on 16 vCPUs (Intel Xeon).", "a search for a step's saddles with the learned potential PET-MAD (100 atoms): 833 s on 16 vCPUs (AMD EPYC).", "rev-vdW-DF2 search for a saddle and its ends in our DFT code, with the learned potential PET-MAD choosing the steps (100 atoms): 2,341 s on 16 vCPUs (Intel Xeon).", "rev-vdW-DF2 relaxation of a slab in our DFT code (84 atoms): 71 s on 16 vCPUs (Intel Xeon).", "rev-vdW-DF2 single point on a slab in our DFT code, with a search for lower electronic states, 3 runs (84 to 100 atoms): 73 to 675 s each on 16 vCPUs (AMD EPYC, Intel Xeon).", "r²SCAN+rVV10 single point on a slab in our DFT code, with a search for lower electronic states, 2 runs (84 to 100 atoms): 220 to 606 s each on 16 vCPUs (AMD EPYC, Intel Xeon).", "optB88-vdW single point on a slab in our DFT code, with a search for lower electronic states, 2 runs (84 to 100 atoms): 70 to 360 s each on 16 vCPUs (AMD EPYC, Intel Xeon).", "RPBE single point on a slab in our DFT code, with a search for lower electronic states, 2 runs (84 to 100 atoms): 80 to 160 s each on 16 vCPUs (AMD EPYC, Intel Xeon).", "searches for saddles and their ends with a learned potential, and not DFT (100 atoms): 18 s on one shared H100.", "rev-vdW-DF2 force constants of an adsorbate by finite differences in our DFT code, 3 runs (100 atoms): 884 to 3,968 s each on 16 vCPUs (AMD EPYC, Intel Xeon)."]}